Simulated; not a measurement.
{"material": "ZrSi₂ on InP(001)", "family": "semiconductors under one contact", "design": {"semiconductor": "InP", "face": "(001)", "contact": "ZrSi2"}, "name": "ZrSi₂ on InP(001)", "semiconductor": "InP", "semiconductor_face": "(001)", "contact": "ZrSi2", "contact_structure": "C49", "contact_space_group": "Cmcm", "spin": "none, so any magnetic order is left out", "terminating_element": null, "segregated_element": null, "method": "Periodic cells of alternating semiconductor and contact, each with two interfaces and its own orientation of the contact, which takes the strain. The learned potential PET-MAD chose each cell's endings and arrangement. Our DFT code then relaxed all but the semiconductor's middle in r²SCAN (PAW, 480 eV). A barrier joins r²SCAN's Fermi level to the bulk's HSE06 band edges through the electrostatic potential in that middle, with spin–orbit coupling in the valence edge. It and the interface energy are means of the cell's two interfaces. The interface energy is against the bulk semiconductor and the strained contact, whose strain energy is the learned potential's, at the chemical potentials given, which are in the middle of any range that is left free, and against the pure element for any added atoms. That with no reservoir has each cell at the potentials that favour it least, of those that the two crystals allow. A relaxation has settled once its forces are under 0.12 eV/Å and the next step promises under 0.03 eV, or once they are under 0.35 eV/Å and two steps have gained under 0.03 eV.", "check_against_measurements": {"summary": "The calculated electron barriers were compared with 84 published values, for cleanly laid metals and a few silicides on 16 semiconductors, and their difference between two semiconductors under one contact was 0.42 eV off (root mean square), or 0.38 eV without two partly finished cases. Diamond, SiC, GaN and ZnO were then set aside, as their barriers had been 0.6 to 1.2 eV off in separate checks of changing the contact, and on the other eleven it was 0.30 eV off, against 0.58 eV for predicting none, with barriers that were 0.16 eV too low on average, and nearly 0.4 eV on ZnS, ZnTe and CdTe. The difference between two contacts on one III–V crystal was worse than predicting none, and so was that between two nitrides or other such compounds on Si or Ge. On Ge, counting a later comparison, six of the seven contacts that were calculated under 0.35 eV measure 0.49 to 0.60. The ordered alloys, InAs, GaSb, AlSb, AlP, BP, BAs, BeTe, CdSe, the polar faces of CdS, compound contacts on any of these but Si and Ge, hole barriers, interface energies and the effect of changing the face are unchecked.", "properties": {"electron barrier": {"bar": "missed, with an error in a change of 0.42 eV, against a bar of 0.40 and 1.50 for predicting no change, once two partly finished cases are counted", "least_change_taken_as_resolved": "0.45 eV"}}, "failed": {"a barrier's change between two contacts on one III–V crystal": "an error in a change of 0.22 eV, against a bar of 0.40 and 0.17 for predicting no change", "a barrier's change between two nitrides or other such compounds on Si or Ge": "an error in a change of 0.36 eV, against a bar of 0.40 and 0.26 for predicting no change"}}, "notes": ["every interface is clean and at 0 K; the search lets the outer 3 to 4 Å of each crystal mix, which for a reactive metal can take up most or all of the contact, as that may be only 11 Å thick", "the search is short and can miss the lowest arrangement, and the barriers have no image lowering or band bending", "the k-mesh is shifted to leave out the zone's centre, so states at a band's very edge aren't sampled; a negative barrier means that the Fermi level lies in the band, and its size is rough", "VASP supplied the band edges' small steps from the k-mesh to the true extrema, and the spin–orbit shift"], "caution": "Some of these results are doubtful; see the notes after them.", "electron_barrier_eV": 0.29, "hole_barrier_eV": 1.04, "hse06_band_gap_eV": 1.34, "interface_energy_J_per_m2": -0.11, "interface_energy_with_no_reservoir_J_per_m2": 0.68, "values_are": "means over the cells", "cells_without_a_result": 0, "barrier_standard_error_eV": 0.14, "barrier_standard_error_is": "from the 0.14 eV by which such a contact's cells usually scatter", "chemical_potentials_against_the_elements_eV": {"In": -0.38, "P": -0.38, "Zr": -0.99, "Si": -0.5}, "cells": [{"contact_face": "(010)", "contact_strains_percent": [1.8, 1.3], "area_angstrom2": 69.7, "formula": "In33P38Si30Zr20", "electron_barrier_eV": 0.29, "hole_barrier_eV": 1.04, "interface_energy_J_per_m2": -0.11, "rough_electron_barriers_at_the_semiconductors_upper_and_lower_faces_from_the_field_in_its_middle_eV": [0.16, 0.43], "k_mesh": [4, 4, 1], "largest_force_eV_per_angstrom": 0.058, "relaxation_settled": true, "thickest_mixed_layer_angstrom": 0.0, "contact_atoms": 50, "contact_atoms_over_3.6_angstrom_from_the_semiconductors": 20, "structure_from_the_learned_potential": {"lattice_angstrom": [[8.349, 0.0, 0.0], [0.0, 8.349, 0.0], [-3.877, 0.211, 38.437]], "species": ["Si", "Si", "Si", "Si", "Si", "Si", "Si", "Si", "Si", "Si", "Zr", "Zr", "Zr", "Zr", "Zr", "P", "P", "P", "P", "P", "In", "In", "In", "In", "P", "P", "P", "P", "In", "In", "In", "In", "P", "P", "P", "P", "In", "In", "In", "In", "P", "P", "P", "P", "In", "In", "In", "In", "P", "P", "P", "P", "In", "In", "In", "In", "P", "P", "P", "P", "In", "In", "In", "In", "P", "P", "P", "P", "In", "In", "In", "In", "P", "P", "P", "P", "In", "In", "In", "In", "In", "P", "P", "P", "P", "P", "Zr", "Zr", "Zr", "Zr", "Zr", "Si", "Si", "Si", "Si", "Si", "Si", "Si", "Si", "Si", "Si", "Zr", "Zr", "Zr", "Zr", "Zr", "Si", "Si", "Si", "Si", "Si", "Si", "Si", "Si", "Si", "Si", "Zr", "Zr", "Zr", "Zr", "Zr"], "cartesian_positions_angstrom": [[4.175, 6.261, -15.462], [4.992, 0.423, -15.442], [3.357, 3.742, -15.442], [8.349, 2.083, -15.438], [7.522, 7.931, -15.439], [0.829, 4.59, -15.439], [6.692, 5.432, -15.435], [2.508, 1.241, -15.432], [1.658, 7.084, -15.434], [5.843, 2.931, -15.432], [2.539, 5.397, -13.329], [5.818, 7.114, -13.329], [7.51, 3.748, -13.296], [0.845, 0.417, -13.296], [4.178, 2.082, -13.252], [6.697, 1.285, -12.504], [1.658, 2.879, -12.501], [5.033, 4.688, -12.481], [3.322, 7.824, -12.484], [8.348, 6.254, -12.216], [6.319, 5.991, -10.396], [2.029, 6.525, -10.398], [5.641, 1.892, -10.249], [2.704, 2.276, -10.246], [6.16, 8.129, -8.886], [2.191, 4.389, -8.885], [6.348, 3.982, -8.858], [2.0, 0.186, -8.86], [4.252, 4.22, -7.369], [4.097, 8.299, -7.37], [0.097, 4.163, -7.405], [-0.099, 8.36, -7.405], [4.175, 6.259, -5.864], [4.175, 2.084, -5.932], [0.001, 6.261, -5.923], [0.001, 2.086, -5.912], [6.262, 2.087, -4.428], [6.262, 6.262, -4.428], [2.087, 2.087, -4.428], [2.087, 6.262, -4.428], [6.262, 4.174, -2.952], [6.262, 0.0, -2.952], [2.087, 4.174, -2.952], [2.087, 0.0, -2.952], [0.0, 8.349, -1.476], [0.0, 4.174, -1.476], [4.174, 8.349, -1.476], [4.174, 4.174, -1.476], [0.0, 2.087, 0.0], [0.0, 6.262, 0.0], [4.174, 2.087, 0.0], [4.174, 6.262, 0.0], [2.087, 6.262, 1.476], [2.087, 2.087, 1.476], [6.262, 6.262, 1.476], [6.262, 2.087, 1.476], [2.087, 0.0, 2.952], [2.087, 4.174, 2.952], [6.262, 0.0, 2.952], [6.262, 4.174, 2.952], [4.174, 4.174, 4.428], [4.174, 8.349, 4.428], [0.0, 4.174, 4.428], [0.0, 0.0, 4.428], [4.194, 6.25, 5.897], [4.134, 2.097, 5.921], [0.017, 6.253, 5.935], [-0.022, 2.095, 5.924], [6.225, 2.133, 7.371], [6.255, 6.361, 7.387], [2.05, 2.063, 7.413], [2.134, 6.214, 7.377], [2.255, 8.305, 8.816], [1.954, 4.145, 8.917], [6.352, 0.068, 8.98], [6.112, 4.25, 9.011], [0.265, 7.897, 10.359], [8.325, 5.043, 10.371], [3.906, 4.278, 10.541], [4.213, 8.232, 10.558], [6.713, 2.256, 10.746], [4.424, 2.338, 12.429], [1.09, 0.623, 12.602], [2.891, 5.604, 12.604], [7.848, 3.969, 12.684], [6.115, 7.312, 12.77], [0.277, 6.512, 13.448], [3.65, 8.127, 13.473], [1.949, 3.12, 13.489], [5.324, 4.842, 13.532], [6.979, 1.422, 13.545], [2.803, 1.464, 15.62], [1.137, 4.804, 15.62], [1.963, 7.294, 15.62], [3.634, 3.953, 15.624], [6.139, 3.131, 15.643], [5.284, 0.633, 15.643], [0.303, 2.296, 15.642], [6.989, 5.641, 15.644], [4.469, 6.473, 15.65], [7.816, 8.129, 15.651], [1.138, 0.622, 17.77], [4.468, 2.295, 17.776], [2.798, 5.63, 17.769], [7.816, 3.964, 17.771], [6.141, 7.303, 17.77], [1.968, 3.128, 18.549], [5.308, 4.798, 18.546], [3.635, 8.136, 18.55], [0.297, 6.468, 18.553], [6.976, 1.458, 18.544], [0.297, 2.295, 20.082], [3.639, 3.965, 20.085], [1.966, 7.308, 20.089], [6.977, 5.632, 20.088], [5.305, 0.629, 20.084], [1.138, 4.8, 20.861], [4.472, 6.471, 20.856], [2.8, 1.464, 20.87], [7.805, 8.142, 20.861], [6.144, 3.128, 20.869]]}, "structure_relaxed_in_r2scan": {"lattice_angstrom": [[8.349, 0.0, 0.0], [0.0, 8.349, 0.0], [-3.884, 0.215, 38.479]], "species": ["Si", "Si", "Si", "Si", "Si", "Si", "Si", "Si", "Si", "Si", "Zr", "Zr", "Zr", "Zr", "Zr", "P", "P", "P", "P", "P", "In", "In", "In", "In", "P", "P", "P", "P", "In", "In", "In", "In", "P", "P", "P", "P", "In", "In", "In", "In", "P", "P", "P", "P", "In", "In", "In", "In", "P", "P", "P", "P", "In", "In", "In", "In", "P", "P", "P", "P", "In", "In", "In", "In", "P", "P", "P", "P", "In", "In", "In", "In", "P", "P", "P", "P", "In", "In", "In", "In", "In", "P", "P", "P", "P", "P", "Zr", "Zr", "Zr", "Zr", "Zr", "Si", "Si", "Si", "Si", "Si", "Si", "Si", "Si", "Si", "Si", "Zr", "Zr", "Zr", "Zr", "Zr", "Si", "Si", "Si", "Si", "Si", "Si", "Si", "Si", "Si", "Si", "Zr", "Zr", "Zr", "Zr", "Zr"], "cartesian_positions_angstrom": [[4.176, 6.258, -15.467], [4.993, 0.428, -15.446], [3.356, 3.738, -15.445], [8.349, 2.083, -15.451], [7.526, 7.929, -15.453], [0.826, 4.586, -15.452], [6.694, 5.435, -15.448], [2.501, 1.242, -15.441], [1.657, 7.081, -15.45], [5.85, 2.925, -15.44], [2.545, 5.403, -13.348], [5.808, 7.112, -13.348], [7.528, 3.744, -13.307], [0.824, 0.422, -13.307], [4.176, 2.083, -13.258], [6.686, 1.3, -12.511], [1.666, 2.866, -12.512], [5.06, 4.708, -12.474], [3.291, 7.806, -12.473], [8.35, 6.257, -12.206], [6.335, 5.944, -10.395], [2.012, 6.576, -10.394], [5.647, 1.88, -10.257], [2.702, 2.29, -10.256], [6.146, 8.103, -8.895], [2.202, 4.417, -8.894], [6.358, 3.957, -8.84], [1.99, 0.214, -8.84], [4.256, 4.228, -7.376], [4.094, 8.293, -7.376], [0.112, 4.163, -7.407], [-0.113, 8.358, -7.407], [4.174, 6.261, -5.857], [4.174, 2.086, -5.935], [-0.0, 6.261, -5.92], [0.0, 2.086, -5.907], [6.262, 2.087, -4.428], [6.262, 6.262, -4.428], [2.087, 2.087, -4.428], [2.087, 6.262, -4.428], [6.262, 4.174, -2.952], [6.262, 0.0, -2.952], [2.087, 4.174, -2.952], [2.087, 0.0, -2.952], [0.0, 8.349, -1.476], [0.0, 4.174, -1.476], [4.174, 8.349, -1.476], [4.174, 4.174, -1.476], [0.0, 2.087, 0.0], [0.0, 6.262, 0.0], [4.174, 2.087, 0.0], [4.174, 6.262, 0.0], [2.087, 6.262, 1.476], [2.087, 2.087, 1.476], [6.262, 6.262, 1.476], [6.262, 2.087, 1.476], [2.087, 0.0, 2.952], [2.087, 4.174, 2.952], [6.262, 0.0, 2.952], [6.262, 4.174, 2.952], [4.174, 4.174, 4.428], [4.174, 8.349, 4.428], [0.0, 4.174, 4.428], [0.0, 0.0, 4.428], [4.198, 6.25, 5.881], [4.145, 2.096, 5.91], [0.014, 6.25, 5.931], [-0.01, 2.093, 5.908], [6.238, 2.118, 7.364], [6.252, 6.356, 7.384], [2.059, 2.055, 7.415], [2.143, 6.21, 7.378], [2.29, 8.3, 8.801], [1.966, 4.137, 8.901], [6.374, 0.054, 8.952], [6.116, 4.234, 8.974], [0.284, 7.93, 10.347], [8.345, 5.072, 10.347], [3.91, 4.282, 10.545], [4.251, 8.254, 10.568], [6.705, 2.298, 10.759], [4.406, 2.347, 12.472], [1.076, 0.614, 12.6], [2.885, 5.629, 12.591], [7.849, 4.001, 12.665], [6.099, 7.314, 12.706], [0.279, 6.522, 13.479], [3.632, 8.129, 13.483], [1.939, 3.135, 13.489], [5.308, 4.845, 13.522], [6.95, 1.416, 13.54], [2.782, 1.476, 15.622], [1.132, 4.807, 15.626], [1.951, 7.303, 15.622], [3.631, 3.962, 15.631], [6.125, 3.14, 15.636], [5.281, 0.642, 15.64], [0.293, 2.296, 15.642], [6.979, 5.648, 15.638], [4.471, 6.474, 15.647], [7.814, 8.131, 15.651], [1.127, 0.628, 17.789], [4.459, 2.298, 17.784], [2.791, 5.638, 17.782], [7.806, 3.97, 17.786], [6.136, 7.306, 17.789], [1.962, 3.133, 18.552], [5.302, 4.802, 18.555], [3.627, 8.145, 18.559], [0.291, 6.473, 18.564], [6.967, 1.465, 18.553], [0.292, 2.301, 20.094], [3.632, 3.967, 20.1], [1.959, 7.307, 20.108], [6.971, 5.636, 20.106], [5.299, 0.63, 20.102], [1.129, 4.797, 20.885], [4.466, 6.473, 20.871], [2.794, 1.466, 20.883], [7.804, 8.148, 20.884], [6.136, 3.132, 20.883]]}}], "notes_on_the_results": {"notes": ["in cell 1 the two interfaces together are rich in the semiconductor's anions, as the search could choose among a face's endings and add atoms; a real contact with fewer to draw on could have another barrier", "a negative interface energy may mean that the two crystals gain by reacting, or may come from where a free chemical potential was put in its range. The barrier is that of the arrangements found, and another search could give a different one", "the search could add or remove atoms at the chemical potentials given, as if from a reservoir, and the interface energy includes what that gained; had the two crystals been their only source, with pure elements left over, the same cells would give 0.68 J/m², or less if those elements reacted in turn"]}, "run_times": ["structure search with the learned potential PET-MAD (121 atoms): 518 s on 16 vCPUs (Intel Xeon).", "r²SCAN relaxation in our DFT code (121 atoms): 133 s on 16 vCPUs (Intel Xeon).", "r²SCAN single point in our DFT code (121 atoms): 909 s on 16 vCPUs (Intel Xeon)."]}